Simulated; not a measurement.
{"formula": "Ca4MgZn3", "space_group": "R-3m", "property": "Bader charges", "method": {"name": "r²SCAN, with Bader's analysis of the density", "program": "our DFT code", "known_error": "In our tests on over 100 crystals, our DFT code's and VASP's mean charges of an element differed by 0.01 e in the median, and by about 0.3 e at most, in perchlorates, where our DFT code's match a calculation with all the electrons."}, "notes": ["Sites are numbered by element in the order of the structure's list, and are given only where an element's atoms differ by 0.05 e or more.", "A Bader charge is not an oxidation state: in a salt it's usually smaller, and in an alloy it also counts how the atoms share the space.", "Our own script averages the atoms' charges, and gives any maximum of the density on a bond between two like atoms of a non-metal or metalloid to those atoms.", "Electrons between the atoms, as in an electride, count as an atom's unless the density has a maximum there."], "values": {"mean_charges_e": {"Ca": 1.26, "Mg": -0.44, "Zn": -1.54}, "charges_of_unlike_sites_e": {"Zn1": -1.45, "Zn2": -1.59}, "mean_basin_volumes_Å3": {"Ca": 16.2, "Mg": 30.4, "Zn": 37.5}}, "structure": {"cell": {"a": 5.27, "c": 25.883}, "sites": [["Ca", "6c", 0, 0, 0.1302], ["Ca", "6c", 0, 0, 0.3809], ["Mg", "3a", 0, 0, 0], ["Zn", "3b", 0, 0, 0.5], ["Zn", "6c", 0, 0, 0.2557]], "relaxed_in": "r²SCAN", "starting_structure": "a calculated one from the Alexandria database"}, "ground_state": {"method": "r²SCAN", "program": "our DFT code", "energy_above_hull_meV_per_atom": 37, "magnetic_order": "none"}, "run_times": {"this_property": ["Our DFT code, r²SCAN single point with Bader charges (8 atoms, 500 k-points): 19 s on 4 vCPUs (AMD EPYC)."]}}